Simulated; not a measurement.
{"formula": "MoC3OS2Cl7", "space_group": "Pc", "property": "Bader charges", "method": {"name": "r²SCAN+U+rVV10 (U = 2.7 eV on Mo), with Bader's analysis of the density", "program": "our DFT code", "known_error": "In our tests on over 100 crystals, our DFT code's and VASP's mean charges of an element differed by 0.01 e in the median, and by about 0.3 e at most, in perchlorates, where our DFT code's match a calculation with all the electrons."}, "notes": ["Sites are numbered by element in the order of the structure's list, and are given only where an element's atoms differ by 0.05 e or more.", "A Bader charge is not an oxidation state: in a salt it's usually smaller, and in an alloy it also counts how the atoms share the space.", "Our own script averages the atoms' charges, and gives any maximum of the density on a bond between two like atoms of a non-metal or metalloid to those atoms.", "The remaining notes are on the crystal's structure and ground state.", "r²SCAN+U+rVV10 can choose the wrong magnetic order, or give one to a crystal that really has none.", "A U can give moments to a compound with one d electron that really has none, as it does the metal SrVO₃, and VO₂, whose ions really pair."], "caution": "The crystal's structure or ground state is in some doubt; see the notes after the results.", "values": {"mean_charges_e": {"Mo": 2.24, "C": 0.05, "O": -0.74, "S": 0.42, "Cl": -0.36}, "charges_of_unlike_sites_e": {"C1": -0.05, "C2": 0.25, "C3": -0.04, "Cl1": -0.56, "Cl2": -0.04, "Cl3": -0.6, "Cl4": -0.1, "Cl5": -0.58, "Cl6": -0.03, "Cl7": -0.59}, "mean_basin_volumes_Å3": {"Mo": 12.4, "C": 9.0, "O": 18.3, "S": 22.4, "Cl": 29.4}}, "structure": {"cell": {"a": 8.227, "b": 9.825, "c": 8.111, "beta": 108.6}, "sites": [["Mo", "2a", 0, 0.2311, 0], ["C", "2a", 0.3794, 0.3147, 0.6447], ["C", "2a", 0.5205, 0.3414, 0.5901], ["C", "2a", 0.5885, 0.2274, 0.5338], ["O", "2a", 0.976, 0.3606, 0.8649], ["S", "2a", 0.3149, 0.1504, 0.642], ["S", "2a", 0.498, 0.074, 0.5475], ["Cl", "2a", 0.0367, 0.3264, 0.2758], ["Cl", "2a", 0.2655, 0.4343, 0.7068], ["Cl", "2a", 0.3021, 0.1911, 0.1035], ["Cl", "2a", 0.6033, 0.4997, 0.5924], ["Cl", "2a", 0.7162, 0.1851, 0.9919], ["Cl", "2a", 0.7496, 0.2327, 0.4495], ["Cl", "2a", 0.9839, 0.0349, 0.8289]], "relaxed_in": "r²SCAN+U+rVV10 (U = 2.7 eV on Mo)", "starting_structure": "a measured one from the Crystallography Open Database"}, "ground_state": {"method": "r²SCAN+U+rVV10", "program": "our DFT code", "energy_above_hull_meV_per_atom": 121, "magnetic_order": "ferromagnetic", "kind_of_order_is_decided_in_this_method": false}, "notes_on_the_results": {"notes": ["The remaining notes are on the crystal's structure and ground state.", "Its volume ends 5% smaller than in the measured structure from which it began. The calculation leaves out thermal and zero-point expansion.", "The magnetic order is undecided, since the lowest states are too close to rank with confidence.", "The gap in r²SCAN+U+rVV10 may be too narrow, but a U on Mo or W can also open a gap in a crystal that is really a metal."]}, "run_times": {"this_property": ["Our DFT code, r²SCAN+U+rVV10 single point with Bader charges (28 atoms, 60 k-points, spin-polarised): 1.8 min on 16 vCPUs (AMD EPYC)."]}}